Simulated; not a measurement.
{"formula": "Ir2VAl", "space_group": "P4/mmm", "property": "altermagnetism and spin splitting", "method": {"name": "r²SCAN", "program": "dft", "known_error": "Its classing of a given order agreed with a second analysis for all 137 antiferromagnets in our tests, so it is as sure as the calculated order and structure."}, "notes": ["In the calculated order, spins are opposed in half of the V–V pairs at 2.84 Å and in half at 4.01 Å. The real crystal's pattern can be another.", "The values leave out spin–orbit coupling.", "The remaining notes are on the crystal's structure and ground state.", "r²SCAN can give a metal moments that are too large, or that the real one lacks, and can choose the wrong order."], "caution": "The crystal's structure or ground state is in some doubt; see the notes after the results.", "values": {"is_altermagnet": false, "largest_spin_moment_within_a_sphere_μB": 0.77}, "structure": {"cell": {"a": 2.837, "c": 6.77}, "sites": [["Ir", "2g", 0, 0, 0.2577], ["V", "1c", 0.5, 0.5, 0], ["Al", "1d", 0.5, 0.5, 0.5]], "relaxed_in": "r²SCAN", "starting_structure": "a calculated one from the Alexandria database"}, "ground_state": {"method": "r²SCAN", "program": "dft", "energy_above_hull_meV_per_atom": 10, "magnetic_order": "antiferromagnetic"}, "notes_on_the_results": {"notes": ["It isn't an altermagnet, since a translation takes one spin's atoms to the other's, which makes the two spins' bands the same at every k-point. None of the orders that were searched is one.", "The remaining notes are on the crystal's structure and ground state.", "In its magnetic order, a distortion shifts atoms by up to 0.03 Å, which is averaged out in the structure that is given."]}}